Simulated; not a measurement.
{"formula": "Ti2Au3Zn", "space_group": "P-3m1", "property": "orbital make-up of the electronic states", "method": {"name": "r²SCAN, with Löwdin's projections of the states", "program": "our DFT code", "known_error": "In our tests on 61 crystals, our DFT code and VASP agreed within 0.05 eV on a centre and 1 point on a share nine times in ten, but another choice of orbitals often changes a share by 10 to 60% of itself, and typically moves a centre by 0.1 eV, or by 0.3 for an early metal's d and 0.7 for a metal's p."}, "notes": ["Our DFT code projects the states on free atoms' orbitals, made orthogonal by Löwdin's method, and our own script averages over energy, so counts and shares are approximate.", "A shell's centre is the mean energy of the middle 80% of its filled states, over all its element's atoms, and its marks are the means around their 10% and 90% points. Its count includes its share of the bonds, so a formally empty shell has one too.", "In our tests against measurement (in arXiv:1505.05245 and arXiv:2007.11150), r²SCAN put the d states of Zn and Cd 1.6 to 3.2 eV too high.", "Energies are from the Fermi level, and states are counted down to −12 eV, or −17 for Ti 3d and Zn 3d. A shell may have gaps between its marks, so its centre is a mean and needn't be a level. Weight in a distant band can pull a mark far out, and the centre too.", "Densities of states are of both spins, and are converged to about 5%, except beside narrow peaks and in dips. Those at the Fermi level are averaged over about 0.1 eV, so beside a steep edge they take in its tail.", "The rest of the states lies in shells that aren't named, such as most elements' outer s, or in no orbital, as between the atoms. Most metals' empty p shells aren't projected on, so their neighbours' counts and shares take in part of that weight.", "These states are calculated without spin–orbit coupling, which would split Au 5d.", "The remaining notes are on the crystal's structure and ground state.", "r²SCAN can give a metal moments that are too large, or that the real one lacks, and can choose the wrong order."], "caution": "The crystal's structure or ground state is in some doubt; see the notes after the results.", "values": {"filled_shells": {"Ti 3d": {"electrons_per_atom": 3.0, "centre_eV": -1.92, "lower_mark_eV": -5.9, "upper_mark_eV": -0.3}, "Au 5d": {"electrons_per_atom": 9.6, "centre_eV": -5.26, "lower_mark_eV": -6.6, "upper_mark_eV": -3.8}, "Zn 3d": {"electrons_per_atom": 10.0, "centre_eV": -7.68, "lower_mark_eV": -7.9, "upper_mark_eV": -6.5}}, "states_at_the_fermi_level_per_eV_per_atom": 0.57, "mean_states_per_eV_per_atom_in_ranges_from_the_fermi_level": {"−1.5 to 0 eV": 0.63, "−0.3 to 0 eV": 0.56, "0 to 0.3 eV": 0.59, "0 to 1.5 eV": 0.98}, "shares_at_the_fermi_level_percent": {"Ti 3d": 70, "Au 5d": 10, "the rest": 20}, "states_at_the_fermi_level_per_eV_per_atom_of_its_element": {"Ti 3d": 1.19, "Au 5d": 0.11, "Zn 3d": 0.006}}, "structure": {"cell": {"a": 4.547, "c": 11.109}, "sites": [["Ti", "1a", 0, 0, 0], ["Ti", "1b", 0, 0, 0.5], ["Ti", "2d", "1/3", "2/3", 0.1447], ["Au", "2c", 0, 0, 0.2523], ["Au", "2d", "1/3", "2/3", 0.4017], ["Au", "2d", "1/3", "2/3", 0.8862], ["Zn", "2d", "1/3", "2/3", 0.6458]], "relaxed_in": "r²SCAN", "starting_structure": "a calculated one from the Alexandria database"}, "ground_state": {"method": "r²SCAN", "program": "our DFT code", "energy_above_hull_meV_per_atom": 67, "magnetic_order": "ferromagnetic"}, "notes_on_the_results": {"notes": ["Within 1.5 eV of the Fermi level the density of states, per eV and atom and averaged over about 0.1 eV, is highest (1.49) at +0.90 eV. Within 1.5 eV of the Fermi level it is lowest (0.38) at the lower end of that range.", "The remaining notes are on the crystal's structure and ground state.", "The crystal's relaxation moved far from the starting structure."]}, "run_times": {"this_property": ["Our DFT code, r²SCAN single point with density of states (12 atoms, 324 k-points, 1,734-point k-mesh for the density of states, spin-polarised): 2.5 min on 16 vCPUs (Intel Xeon)."]}}